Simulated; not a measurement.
{"formula": "Li8N2Se", "space_group": "I4_1md", "property": "point defect", "of": {"defect": "As on Se's site"}, "method": {"name": "r²SCAN supercell at one k-point, searched from several starting structures in PBEsol, corrected for its size, and set against HSE06's band edges", "program": "VASP 6.6.1, with our DFT code for the band edges and the permittivity, and pydefect 0.10.1 for the correction", "known_error": "Twenty-four acceptors' levels were 0.26 eV from measured ones on average, and mostly too deep; formation energies were 0.5 eV off for Schottky and Frenkel pairs, nearly all in halides, and a like calculation of neutral oxygen vacancies was 0.8 eV off."}, "notes": ["Charges from +1 to −1 were calculated, in a supercell of 88 atoms whose images lie 9.9 Å apart. There, at one mean-value k-point, away from Γ, VASP relaxed eight defect structures with PBEsol, and then, with r²SCAN, the best at each charge that the defect held. A relaxation stops, often at its first step in the second functional, once it is predicted to gain under 4 meV more in the first or 8 meV in the second, and that gain is counted. One that runs out of steps may have up to 50 meV left. The size correction (after Kumagai and Oba) uses a static permittivity of 18.5 to 18.6 by axis.", "Only the nearest neighbours are listed, so longer bonds may be left out.", "The remaining notes are on the crystal's structure and ground state.", "The gap in r²SCAN is typically 20 to 30% too narrow, by our tests."], "caution": "Some of these results are doubtful; see the notes after them.", "values": {"stable_charges": null, "transition_levels": null, "formation_energy_with_fermi_level_at_valence_band_top_eV": null, "formation_energy_with_fermi_level_in_mid_gap_eV": null}, "structure": {"cell": {"a": 7.02, "c": 9.897}, "sites": [["Li", "4a", 0, 0, 0], ["Li", "4a", 0, 0, 0.4229], ["Li", "8b", 0, 0.1533, 0.1935], ["Li", "16c", 0.1881, 0.2353, 0.5584], ["N", "8b", 0, 0.2685, 0.3841], ["Se", "4a", 0, 0, 0.7349]], "relaxed_in": "r²SCAN", "starting_structure": "a calculated one from the Materials Project"}, "ground_state": {"method": "r²SCAN", "program": "our DFT code", "energy_above_hull_meV_per_atom": 0, "magnetic_order": "none"}, "notes_on_the_results": {"notes": ["The band edges are HSE06's, by our DFT code, 3.0 eV apart. Aligned by the mean electrostatic potential, HSE06's valence-band top lies 0.59 eV below r²SCAN's, and its conduction-band bottom 0.12 eV below r²SCAN's, whose gap is 2.53 eV with the supercell's settings. Unless it is said below, a deep level stays put while those edges move, so its depth changes by that edge's shift.", "The defect's levels aren't settled, since at a charge of +1 the whole cell rearranged. Started from the same rearrangement, the perfect supercell gains nothing that matters in PBEsol, so the rearrangement is the defect's own, and reaches too far for this cell.", "The study goes on without counting those runs of the defect, so none of the numbers below is settled. That leaves no calculated state at a charge of +1, though one there may be stable. It may lie far lower, so any formation energy below may be far too high, and any charge beyond those that were calculated is a guess. As the Fermi level rises through the gap, the defect's charge goes from 0 to −1. (0/−1) lies 0.63 eV above the valence-band top and 2.37 eV below the conduction-band bottom: its hole traps itself on and around one N (one with 9 Li neighbours). That comes from the closed shell's own orbital, counted from the band edge, which avoids the self-interaction that spreads such a carrier. This level moves with that edge, so HSE06's shift is no part of its depth. In our tests a carrier that spreads this far over its neighbours came out 0.2 to 0.3 eV too deep in a cell of the usual size.", "At a charge of −1, it has 12 Li at 2.61 to 3.14 Å, where Se had 12 Li at 2.62 to 3.19 Å. At a charge of 0 the defect has the trapped hole. 38% of its orbital is on one N, with 21% on another N nearby. The first N's 9 bonds to Li, of 1.92 to 2.18 Å, change by between −0.02 and +0.12 Å.", "Formation energy, not settled: 0.15 eV with the Fermi level in mid-gap (1.02 eV at the valence-band top and −1.35 eV at the conduction-band bottom), under the conditions of growth that favour the defect most, with chemical potentials, counted from the elements at 0 K, of −2.54 eV for As and −3.82 eV for Se, in equilibrium with N₂ gas at 1000 K and 1 bar, solid Li₃N from the Materials Project and solid Li₃As from the Materials Project. Where the energy is below zero, the defect would form until it had moved the Fermi level.", "At a charge of 0 the defect can capture an electron from the conduction-band bottom, which frees 2.37 eV. Its luminescence isn't settled, since its levels aren't, so these numbers are only for information. The atoms then move, by 1.3 amu^½ Å in mass-weighted distance, and give 0.53 eV to phonons, so the emission peaks at 1.85 eV. Of that relaxation, 0.27 eV is the correction for the cell's size, mostly for the ions' polarisation beyond it. The motion and its forces are only those within the cell. By the forces that set off that motion, the phonons' mean energy is 67 meV, and so the Huang–Rhys factor is 7.9. That makes the band 0.44 eV wide at half its height in the cold, and 0.48 eV at 300 K. The two states' parabolas cross 1.6 eV up, which is the classical barrier to capture without light. Any error in HSE06's gap passes into these energies.", "At a charge of +1 at least one starting structure didn't settle, or rearranged the whole cell, and is left out.", "These further numbers aren't settled. A state at a charge of +1 isn't counted, since the whole cell rearranged. If it is counted, then by r²SCAN's own states, at +1 and −1, without the trapped one, (+1/−1) lies 0.09 eV above the valence-band top."]}, "run_times": {"this_property": ["Our DFT code, r²SCAN single point (22 atoms, 75 k-points): 10 s on 4 vCPUs (Intel Xeon).", "Our DFT code, HSE06 single point with band energies (22 atoms, 75 k-points, bands at 4 k-points): 1.8 min on 16 vCPUs (Intel Xeon).", "Our DFT code, r²SCAN single point with band energies (22 atoms, 75 k-points, bands at 4 k-points): 12 s on 4 vCPUs (Intel Xeon).", "Our DFT code, r²SCAN DFPT Γ-point phonons, permittivity and Born charges with their ground state (22 atoms, 75 k-points, further k-points of its own for the field's response): 41 s on 16 vCPUs (AMD EPYC).", "pydefect, finite-size charge corrections, 13 runs: 2 to 4 s each on 4 vCPUs (AMD EPYC), summing to 38 s.", "Its runs, timed or not, include those on the perfect crystal, and any on an element, but not those behind its hull of competing phases."]}}